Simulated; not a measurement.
{"formula": "Cu2AlBr6", "space_group": "Ibam", "property": "band gap", "method": {"name": "HSE06, without phonons or spin–orbit coupling", "program": "The DFT code, with its own PAW data", "known_error": "In our tests on 44 magnetic insulators of 3d metals, HSE06 missed the measured gap, mostly an edge of absorption, by 0.7 eV on average, and was usually too wide."}, "notes": ["The remaining notes are on the crystal's structure and ground state.", "r²SCAN binds monovalent Cu in halides too weakly against divalent Cu and the metal, by 0.3 to 0.5 eV for each Cu atom in our tests against measurement. So it makes the real CuCl, CuBr and CuI unstable, and halides with less Cu too stable.", "Without a U, r²SCAN+rVV10 can turn an insulating oxide or halide with moments into a metal.", "r²SCAN+rVV10 can give a metal moments that are too large, or that the real one lacks, and can choose the wrong order."], "caution": "The crystal's structure or ground state is in some doubt; see the notes after the results.", "values": {"band_gap_eV": 0.52, "gap_type": null, "least_direct_gap_eV": null, "sizes_of_the_largest_moments_within_atomic_spheres_μB": {"Cu": 0.52}}, "structure": {"cell": {"a": 6.399, "b": 12.684, "c": 12.768}, "sites": [["Cu", "8j", 0.0652, 0.1913, 0], ["Al", "4a", 0, 0, 0.25], ["Br", "8j", 0.2145, 0.3599, 0], ["Br", "16k", 0.2284, 0.1085, 0.1585]], "relaxed_in": "r²SCAN+rVV10", "starting_structure": "a calculated one from the Alexandria database"}, "ground_state": {"method": "r²SCAN+rVV10", "program": "dft", "energy_above_hull_meV_per_atom": 40, "band_gap_eV": 0.0, "magnetic_order": "ferromagnetic", "kind_of_order_is_decided_in_this_method": false}, "notes_on_the_results": {"notes": ["By itself the majority spin has a gap of 4.26 eV, and the minority spin one of 0.52.", "The band edges were sought over the whole zone, but the least direct gap wasn't.", "HSE06's state is the lowest that the DFT code found in a search among other orbitals, spin states and valences, in the ground state's cell and magnetic order.", "It lies 2.1 meV per atom below the state that HSE06 reaches without a search, which over the whole zone has no gap, or one under 0.05 eV.", "Atoms of Cu whose moments are alike in size in r²SCAN+rVV10, at about 0.32 μB, have from 0.16 to 0.52 μB in it.", "Its electrons have less symmetry than the structure, which wasn't relaxed in that state.", "A distortion would probably widen the gap.", "The search can miss a lower state, and doesn't try orders of the charges or orbitals that need a larger cell.", "The gap is from a k-mesh of 36 points, and changes by under 1% on one of 96.", "The structure was relaxed as a metal's, since r²SCAN+rVV10 leaves it no gap.", "The remaining notes are on the crystal's structure and ground state.", "The crystal's relaxation began in space group C2/c with 18 atoms in the primitive cell, and ended within 0.03 Å of the higher symmetry of space group Ibam.", "The magnetic order is undecided, since the lowest states are too close to rank with confidence."]}, "run_times": {"this_property": ["HSE06 single point (18 atoms, 36 k-points, spin-polarised): 3.5 min on 16 vCPUs (Intel Xeon).", "HSE06 search for a lower state of the electrons (18 atoms, 36 k-points, spin-polarised): 24 min on 16 vCPUs (Intel Xeon).", "HSE06 single point with a search for the band edges (18 atoms, 36 k-points, spin-polarised): 1.7 min on 16 vCPUs (Intel Xeon).", "HSE06 single point with a search for the band edges, on a denser k-mesh (18 atoms, 96 k-points, spin-polarised): 4.2 min on 16 vCPUs (Intel Xeon).", "HSE06 single point, repeated for the band edges of the state without a search (18 atoms, 36 k-points, spin-polarised): 2.9 min on 16 vCPUs (Intel Xeon).", "HSE06 single point for the band edges of the state without a search (18 atoms, 36 k-points, spin-polarised): 2.6 min on 16 vCPUs (Intel Xeon).", "Together these used 10 vCPU-hours."]}}